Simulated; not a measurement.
{"formula": "In2AsP", "space_group": "R3m", "property": "Seebeck coefficient against doping and temperature", "of": {"carriers": "holes"}, "method": {"name": "Boltzmann equation at a constant relaxation time, on HSE06's bands with spin–orbit coupling, as our own script fitted them to its levels and r²SCAN's", "program": "The DFT code and BoltzTraP2 26.3.1", "known_error": "In our tests on 16 doped crystals with gaps under 1 eV in r²SCAN, it missed 66 measured coefficients by 20 μV/K in the median, and nine in ten by under 70."}, "notes": ["BoltzTraP2 interpolated the bands from 209 k-points that symmetry leaves distinct, and misses further points near the edges by about 1 meV.", "Each mass is that of one parabolic band with as many holes and the same conductivity or Seebeck coefficient. Those are of the holes alone, and count the undoped crystal's own among them.", "The values without an axis are for grains of all orientations side by side.", "While one sign of carrier conducts, the coefficient depends on how the relaxation time changes with energy, and not on its length. The second set of values has scattering in proportion to the density of states, which in doped crystals missed measurements by more, nearly always falling short, and sometimes had the wrong sign.", "Doping only moves the Fermi level in the static crystal's bands, which is crude at 10²¹ per cm³. Phonon drag and polarons are left out, and whether the crystal can be so doped or so heated isn't calculated."], "caution": "Some of these results are doubtful; see the notes after them.", "structure": {"cell": {"a": 4.23, "c": 20.728}, "sites": [["In", "3a", 0, 0, 0], ["In", "3a", 0, 0, 0.4955], ["As", "3a", 0, 0, 0.6224], ["P", "3a", 0, 0, 0.1231]], "relaxed_in": "r²SCAN+rVV10", "starting_structure": "a calculated one from the Alexandria database"}, "values": {"net_doping_per_cm3": [1e+18, 1e+19, 1e+20, 1e+21], "seebeck_coefficient_microvolt_per_K": {"300 K": [389, 217, 102, 41], "600 K": [540, 348, 184, 76], "900 K": [537, 427, 246, 105]}, "seebeck_coefficient_with_scattering_by_density_of_states_microvolt_per_K": {"300 K": [272, 108, 44, 21], "600 K": [409, 226, 93, 38], "900 K": [-283, 279, 143, 55]}, "seebeck_coefficient_by_axis_microvolt_per_K": {"a": {"300 K": [382, 210, 98, 40], "600 K": [532, 340, 178, 73], "900 K": [542, 420, 240, 102]}, "c": {"300 K": [445, 263, 116, 45], "600 K": [579, 384, 205, 82], "900 K": [520, 455, 267, 113]}}, "conductivity_over_relaxation_time_1e18_per_ohm_m_s": {"300 K": [0.075, 0.67, 5.5, 47], "600 K": [0.058, 0.57, 5.2, 46], "900 K": [0.057, 0.52, 5.0, 46]}, "conductivity_over_relaxation_time_by_axis_1e18_per_ohm_m_s": {"a": {"300 K": [0.099, 0.87, 6.6, 53], "600 K": [0.072, 0.7, 6.2, 52], "900 K": [0.067, 0.62, 5.9, 51]}, "c": {"300 K": [0.027, 0.28, 3.2, 36], "600 K": [0.031, 0.31, 3.3, 36], "900 K": [0.037, 0.33, 3.3, 35]}}, "undoped_seebeck_coefficient_microvolt_per_K": {"600 K": -472, "900 K": -306}, "undoped_seebeck_coefficient_with_scattering_by_density_of_states_microvolt_per_K": {"600 K": -616, "900 K": -401}, "undoped_seebeck_coefficient_by_axis_microvolt_per_K": {"a": {"600 K": -432, "900 K": -283}, "c": {"600 K": -561, "900 K": -360}}, "undoped_conductivity_over_relaxation_time_1e18_per_ohm_m_s": {"600 K": 0.0019, "900 K": 0.042}, "undoped_conductivity_over_relaxation_time_by_axis_1e18_per_ohm_m_s": {"a": {"600 K": 0.002, "900 K": 0.043}, "c": {"600 K": 0.0018, "900 K": 0.038}}, "undoped_carriers_of_each_sign_per_cm3": {"600 K": 4200000000000000.0, "900 K": 1e+17}, "fermi_level_below_the_valence_band_top_eV": {"300 K": [-0.04, 0.02, 0.13, 0.38], "600 K": [-0.17, -0.05, 0.1, 0.37], "900 K": [-0.33, -0.15, 0.05, 0.36]}, "conductivity_mass_in_electron_masses": {"300 K": [0.38, 0.42, 0.52, 0.6], "600 K": [0.48, 0.49, 0.54, 0.61], "900 K": [0.54, 0.54, 0.56, 0.62]}, "seebeck_mass_in_electron_masses": {"300 K": [0.44, 0.52, 0.79, 1.4], "600 K": [0.72, 0.75, 0.9, 1.3], "900 K": [0.92, 0.93, 1.0, 1.3]}, "highest_power_factor_over_relaxation_time_1e10_W_per_m_K2_s": {"300 K": 8.1, "600 K": 27, "900 K": 51}, "doping_at_that_power_factor_per_cm3": {"300 K": 9e+20, "600 K": 8e+20, "900 K": 9e+20}, "seebeck_coefficient_at_that_power_factor_microvolt_per_K": {"300 K": 45, "600 K": 85, "900 K": 113}, "with_a_coefficient_of_at_least_100_microvolt_per_K": {"highest_power_factor_over_relaxation_time_1e10_W_per_m_K2_s": {"300 K": 5.6, "600 K": 26}, "doping_at_that_power_factor_per_cm3": {"300 K": 1e+20, "600 K": 5e+20}, "seebeck_coefficient_at_that_power_factor_microvolt_per_K": {"300 K": 102, "600 K": 100}}, "gap_of_these_bands_eV": 0.74}, "ground_state": {"method": "r²SCAN+rVV10", "program": "dft", "energy_above_hull_meV_per_atom": 6, "magnetic_order": "none"}, "notes_on_the_results": {"notes": ["The bands are r²SCAN's, corrected by a fit to HSE06's own levels at 58 k-points. Near the edges the fit misses a point that is left out of it by about 1 meV, on average.", "The bands have a gap of 0.74 eV, against a gap of 0.46 eV in r²SCAN with spin–orbit coupling.", "Within 0.3 eV of their top, the valence bands have maxima at Γ (one valley) and at Γ (one valley, 0.08 eV lower).", "The undoped crystal's own electrons and holes change the coefficient by 10 μV/K or more up to 10¹⁸ per cm³ at 900 K, and the second set's often at heavier doping and lower temperature too. Those values hang on the gap, and on giving electrons and holes the same relaxation time.", "The undoped values hang on the gap, and the coefficient above all on the assumption that electrons and holes have the same relaxation time. At 600 K they hold only for a perfect crystal, since a real one's defects can outnumber so few carriers. At 300 K the gap is too wide for the sums to give them.", "The highest power factor is sought among the dopings of 10¹⁷ to 10²¹ per cm³ that give the coefficient the carriers' own sign, and leave the Fermi level within 0.5 eV of the gap. At 300 and 600 K its coefficient is under 100 μV/K in size, so the carriers' own conduction of heat would leave a poor thermoelectric.", "The remaining notes are on the crystal's structure and ground state.", "At its size, the gap in r²SCAN+rVV10 is typically 20 to 40% too narrow, by our tests, and can be under half the real one."]}, "run_times": {"this_property": ["r²SCAN single point, 2 runs (4 atoms): 6 s (108 k-points) and 7 s (392 k-points) on 4 vCPUs (AMD EPYC).", "r²SCAN single point with band energies, 4 runs (4 atoms, 242 k-points): from 6 s (bands at 19 k-points) to 13 s (bands at 150 k-points) on 4 vCPUs (AMD EPYC), summing to 31 s.", "r²SCAN+SOC single point with band energies, 5 runs (4 atoms, 196 k-points): from 14 s (bands at 10 k-points) to 18 s (bands at 48 k-points) on 4 vCPUs (AMD EPYC), summing to 76 s.", "r²SCAN+SOC single point with band energies, 2 runs (4 atoms, 196 k-points): 10 s (bands at 68 k-points) and 10 s (bands at 85 k-points) on 16 vCPUs (AMD EPYC).", "Gaussian-process model of a hybrid's correction to the bands, 3 runs: 2 s each on 4 vCPUs (AMD EPYC), summing to 6 s.", "HSE06+SOC single point with band energies, 2 runs (4 atoms, 64 k-points, light settings): 51 s (bands at 20 k-points) and 69 s (bands at 28 k-points) on 16 vCPUs (AMD EPYC).", "BoltzTraP2, band interpolation and Boltzmann transport (4 atoms, 12 bands, 209 irreducible k-points): 21 s on 4 vCPUs (AMD EPYC).", "BoltzTraP2, band interpolation and search for valleys (4 atoms, 12 bands, 209 irreducible k-points): 22 s on 4 vCPUs (AMD EPYC).", "Together these used 49 vCPU-minutes."]}}